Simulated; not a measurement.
{"series": "Zn adatoms on metals' bcc (211) faces", "what_changes": "the substrate's metal", "about": "These values are gathered from the members' own records, and the series may have further members that aren't given here. A pair of members is compared in the methods that have both. The methods disagree on it if two put it in opposite orders, each by more than any stated margin, and it's otherwise too close to tell if one is within that margin. Signs are counted likewise. A percentage is null where the mean size is within the margin. Agreement between methods doesn't show that they're right.", "quantities": [{"quantity": "barrier for hopping, in the easiest direction, in eV", "methods_and_checks": ["Plane-wave PAW in the DFT code. Sites and paths were searched on a learned potential that was corrected to each member's first method, and were converged in every semilocal one, while any hybrid's values are single points. A barrier for hopping is the highest saddle on the lowest route that was found from the adatom's lowest site to a copy of it, less that site's energy. On flat faces, mostly of metals, r²SCAN+rVV10's barriers have a median error of 26% against 87 measurements, which misses our mark of 20%."], "members": [{"member": "Mo(211)", "note": "Its own record lists a doubt.", "r²SCAN+rVV10": 0.347, "PBEsol": 0.32, "RPBE": 0.265}, {"member": "W(211)", "note": "Its own record lists a doubt.", "PBEsol": 0.337, "r²SCAN+rVV10": 0.346, "RPBE": 0.272}], "agreement": {"margin": 0.02, "all methods": {"on_each_member's_sign": {"agree": 2, "disagree": 0}, "on_each_pair's_order": {"agree": 0, "disagree": 0, "too_close_to_tell": 1}}, "PBEsol against r²SCAN+rVV10": {"on_each_member's_sign": {"agree": 2, "disagree": 0}, "on_each_pair's_order": {"agree": 0, "disagree": 0, "too_close_to_tell": 1}, "mean_difference": -0.018, "mean_absolute_difference_as_percent_of_the_mean_size": 5.2, "mean_absolute_difference_in_changes_between_members_as_percent_of_their_mean_size": null}, "RPBE against r²SCAN+rVV10": {"on_each_member's_sign": {"agree": 2, "disagree": 0}, "on_each_pair's_order": {"agree": 0, "disagree": 0, "too_close_to_tell": 1}, "mean_difference": -0.078, "mean_absolute_difference_as_percent_of_the_mean_size": 22.5, "mean_absolute_difference_in_changes_between_members_as_percent_of_their_mean_size": null}}}, {"quantity": "barrier for hopping, in any other direction, in eV", "methods_and_checks": ["Plane-wave PAW in the DFT code. Sites and paths were searched on a learned potential that was corrected to each member's first method, and were converged in every semilocal one, while any hybrid's values are single points. A barrier for hopping is the highest saddle on the lowest route that was found from the adatom's lowest site to a copy of it, less that site's energy. On flat faces, mostly of metals, r²SCAN+rVV10's barriers have a median error of 26% against 87 measurements, which misses our mark of 20%."], "members": [{"member": "Mo(211)", "note": "Its own record lists a doubt.", "r²SCAN+rVV10": 1.123, "PBEsol": 1.079, "RPBE": 0.793}, {"member": "W(211)", "note": "Its own record lists a doubt.", "PBEsol": 0.981, "r²SCAN+rVV10": 1.0, "RPBE": 0.692}], "agreement": {"margin": 0.02, "all methods": {"on_each_member's_sign": {"agree": 2, "disagree": 0}, "on_each_pair's_order": {"agree": 1, "disagree": 0}}, "PBEsol against r²SCAN+rVV10": {"on_each_member's_sign": {"agree": 2, "disagree": 0}, "on_each_pair's_order": {"agree": 1, "disagree": 0}, "mean_difference": -0.0315, "mean_absolute_difference_as_percent_of_the_mean_size": 3.0, "mean_absolute_difference_in_changes_between_members_as_percent_of_their_mean_size": 20.3}, "RPBE against r²SCAN+rVV10": {"on_each_member's_sign": {"agree": 2, "disagree": 0}, "on_each_pair's_order": {"agree": 1, "disagree": 0}, "mean_difference": -0.319, "mean_absolute_difference_as_percent_of_the_mean_size": 30.1, "mean_absolute_difference_in_changes_between_members_as_percent_of_their_mean_size": 17.9}}}, {"quantity": "adsorption energy, in eV", "methods_and_checks": ["Plane-wave PAW in the DFT code. Sites and paths were searched on a learned potential that was corrected to each member's first method, and were converged in every semilocal one, while any hybrid's values are single points. An adsorption energy is from the clean slab and the free atom, and is negative where the atom binds. Against 26 measured adsorption energies of metal atoms, nearly all on metals, r²SCAN+rVV10's median error is 26% (0.53 eV; always guessing the measured median gives 15%), and it binds too strongly in 21. That misses our mark of 10%."], "members": [{"member": "Mo(211)", "note": "Its own record lists a doubt.", "r²SCAN+rVV10": -2.385, "PBEsol": -2.277, "RPBE": -1.464}, {"member": "W(211)", "note": "Its own record lists a doubt.", "PBEsol": -2.334, "r²SCAN+rVV10": -2.454, "RPBE": -1.512}], "agreement": {"margin": 0.02, "all methods": {"on_each_member's_sign": {"agree": 2, "disagree": 0}, "on_each_pair's_order": {"agree": 1, "disagree": 0}}, "PBEsol against r²SCAN+rVV10": {"on_each_member's_sign": {"agree": 2, "disagree": 0}, "on_each_pair's_order": {"agree": 1, "disagree": 0}, "mean_difference": 0.114, "mean_absolute_difference_as_percent_of_the_mean_size": 4.7, "mean_absolute_difference_in_changes_between_members_as_percent_of_their_mean_size": 17.4}, "RPBE against r²SCAN+rVV10": {"on_each_member's_sign": {"agree": 2, "disagree": 0}, "on_each_pair's_order": {"agree": 1, "disagree": 0}, "mean_difference": 0.931, "mean_absolute_difference_as_percent_of_the_mean_size": 38.5, "mean_absolute_difference_in_changes_between_members_as_percent_of_their_mean_size": 30.4}}}]}